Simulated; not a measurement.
{"subject": "Diffusion of one W adatom on Cu(111)", "series": ["Adatoms on Cu(111), in which the adatom changes", "W adatoms on metals' close-packed faces, in which the substrate's metal changes"], "substrate": "The cell has Cu₆₄ and one adatom, in 10.07 × 10.07 Å at 60°, and is 21.7 Å high. It was cut from the fcc crystal (a = 3.561 Å in r²SCAN+rVV10), with close-packed rows along x, and its lowest 32 atoms are held. The clean slab was relaxed in each semilocal method, also from one random shake, which found nothing lower by over 0.02 eV. No other reconstruction was tried, whatever the real face does.", "method": {"r²SCAN+rVV10": "Plane-wave PAW in the DFT code, with a cutoff of 450 eV (the middle of a smooth one), 3 × 3 k-points centred on Γ, Gaussian smearing of 0.15 eV extrapolated to zero, and a dipole correction. Spin is collinear, with a free moment. Each site and saddle is converged to 0.03 eV/Å on DFT's own forces, and each saddle's DFT curvature along its path is negative or nearly zero, unless a doubt says otherwise. Forces had an SCF tolerance of 1e-6 eV an atom, which is looser than the default. Each energy had the default, and the program's search for lower electronic states.", "PBEsol": "Converged in the same way at its own lattice constant (+0.1%), with a cutoff of 420 eV. Its points began at r²SCAN+rVV10's, and it had no search of its own for other sites or paths.", "RPBE": "Converged in the same way at its own lattice constant (+3.2%), with a cutoff of 420 eV. Its points began at r²SCAN+rVV10's, and it had no search of its own for other sites or paths.", "search": "The learned potential PET-MAD-S v1.6.0 and then PET-OMat-S v1.0.0, corrected to this case's 25 r²SCAN+rVV10 points, proposed the structures. From 6 unlike places it found 2 sites and traced 2 paths between sites, and 6 exchanges with one surface atom, of which DFT followed the lowest if it came within about 0.6 eV of the hops. Every energy here is DFT's, but which sites a saddle joins, and the stability of each point in other directions, rest on that corrected potential. An exchange that DFT didn't follow can still end far below the adatom's lowest site.", "left_out": "The energies have no zero-point or thermal part, and no spin–orbit coupling. The cell is neutral, and the surface has no defects but those named."}, "known_errors": ["Against 87 measured barriers on flat faces, mostly of metals, r²SCAN+rVV10's median error is 26% (0.08 eV), more often too high than too low, which misses our mark of 20%. Between cases that share an adatom or a substrate and differ by over 0.1 eV, it has the right order in 169 of 186 pairs, with a mean error of 47% of the mean difference. The measurements have errors too, and those of different laboratories sometimes differ severalfold. On the 67 that all three have, the median errors are 25% in r²SCAN+rVV10, 26% in PBEsol and 19% in RPBE.", "Against 26 measured adsorption energies of metal atoms, nearly all on metals, r²SCAN+rVV10's median error is 26% (0.53 eV; always guessing the measured median gives 15%), and it binds too strongly in 21. That misses our mark of 10%.", "A harder search from other starts, begun on another potential, was made for 24 random cases of this sort. It changed none of 31 barriers by over 0.03 eV, and 2 more had a value in only one of the searches. Rearranged structures are only met by chance, and it met one over 0.1 eV below the usual search's lowest in 1 of those cases. In one its lowest site was 1.6 eV (20%) higher.", "In 15 random cases on flat metals, two more layers with a finer k-mesh and more vacuum changed barriers by a mean of 0.01 eV (2% of their mean size) and at most 0.03 eV, and adsorption energies by a mean of 0.04 eV (1% or less of their mean size) and at most 0.14 eV. In 1 case the larger cell gave no barrier. In one more the two cells' lowest sites were unlike structures, 2.8 eV apart.", "In 11 random cases on flat metals, a wider cell changed barriers by a mean of 0.01 eV (3% of their mean size) and at most 0.07 eV, and adsorption energies by a mean of 0.04 eV (1% of their mean size) and at most 0.11 eV. In one more the two cells' lowest sites were unlike structures, 1.1 eV apart."], "meanings": "An adsorption energy is from the clean slab and the free atom, and is negative where the atom binds. A barrier for hopping is the highest saddle on the lowest route that was found from the adatom's lowest site to a copy of it, less that site's energy. A structure counts as rearranged, and not as a site, if an atom of the slab has left its place, or if the adatom lies over 2 Å below where it would touch the slab from above (by covalent radii).", "energies_eV": {"barrier for hopping, in the easiest direction": {"r²SCAN+rVV10": 0.017, "PBEsol": 0.026, "RPBE": 0.013}, "adsorption energy": {"r²SCAN+rVV10": -3.137, "PBEsol": -3.582, "RPBE": -2.616}}, "agreement_between_methods": ["The barrier for hopping spans 0.013 eV among these 3 methods, or 70% of their mean size.", "The adsorption energy spans 0.966 eV among these 3 methods, or 31% of their mean size.", "They agree on the sign of each energy that more than one of them gives."], "rates_per_second": {"about": "At 25, 100, 250 and 400 °C, for crossing one copy of that saddle from the site that its barrier counts from, by transition-state theory with no tunnelling or recrossing. Every method takes r²SCAN+rVV10's prefactors, which treat the adatom alone, on a held slab, as a quantum harmonic oscillator. The prefactors haven't been checked against measurements, and an error of 0.1 eV in a barrier changes a rate 49-fold at 25 °C and 5.6-fold at 400 °C.", "hopping, in the easiest direction": {"prefactor": "1.2e12, 1.2e12, 1.2e12, 1.2e12 (from vibrations of 1.2, 1.8 and 3.4 THz at the site, and 1.8 and 3.4 THz across the saddle)", "note": "The barrier is under 3 kT from 25 °C in r²SCAN+rVV10, PBEsol and RPBE. The motion is then no longer by separate hops, and the rate is only a scale.", "r²SCAN+rVV10": "6.1e11, 6.9e11, 8.0e11, 8.7e11", "PBEsol": "4.3e11, 5.2e11, 6.6e11, 7.5e11", "RPBE": "7.1e11, 7.8e11, 8.8e11, 9.4e11", "fastest_over_slowest": "1.7, 1.5, 1.3, 1.3"}}, "routes_in_r²SCAN+rVV10": {"barrier for hopping, in the easiest direction": "Routes of this height span the whole plane. On the corrected potential one of them has 3 moves, of 1.2, 1.2 and 0.5 Å, and advances by (2.5, 0.0) Å."}, "sites_and_saddles_in_r²SCAN+rVV10": {"lowest site": {"place": "0.3 Å from an fcc hollow (above no atom of the second layer)", "nearest_neighbours_A": "2 Cu at 2.46, 1 Cu at 2.57", "height_over_the_clean_slab's_outermost_atom_A": 1.95, "most_displaced_atom_of_the_slab": "Cu, by 0.10 Å", "adatom's_Bader_charge_e": 0.27, "adatom's_Hirshfeld_moment_muB": 3.77, "cell's_moment_muB": 4.68, "change_in_the_work_function_eV": -0.65, "atoms_around_the_adatom_A": "W 0.00 0.00 0.00; Cu -0.25 1.39 -2.01; Cu 1.08 -0.92 -2.01; Cu -1.49 -0.86 -1.91; Cu 2.24 1.29 -1.86; Cu -2.74 1.31 -1.91; Cu -0.23 -3.04 -1.91; Cu 1.03 3.52 -1.94; Cu 3.56 -0.87 -1.95; Cu 1.03 0.59 -4.00"}, "saddle of the hop": {"energy_over_the_lowest_site_eV": 0.017, "place": "0.3 Å from an hcp hollow (above an atom of the second layer)", "nearest_neighbours_A": "2 Cu at 2.46, 1 Cu at 2.57", "height_over_the_clean_slab's_outermost_atom_A": 1.95, "most_displaced_atom_of_the_slab": "Cu, by 0.10 Å", "adatom's_Bader_charge_e": 0.27, "adatom's_Hirshfeld_moment_muB": 3.76, "cell's_moment_muB": 4.66, "change_in_the_work_function_eV": -0.65, "adatom's_rough_share_of_the_motion_along_the_path": 0.85, "atoms_around_the_adatom_A": "W 0.00 0.00 0.00; Cu 0.26 -1.40 -2.01; Cu -1.08 0.92 -2.01; Cu 1.50 0.86 -1.91; Cu -2.24 -1.29 -1.87; Cu 0.23 3.04 -1.91; Cu 2.75 -1.32 -1.91; Cu 0.23 0.13 -4.00; Cu -1.03 -3.51 -1.94; Cu -3.56 0.86 -1.94"}}, "clean_surface": {"work_function_eV": {"r²SCAN+rVV10": 4.93, "PBEsol": 4.93, "RPBE": 4.6}, "top_layer's_d_band_centre_from_the_Fermi_level_eV": {"r²SCAN+rVV10": {"Cu": -2.63}}}, "free_atom": {"moment_muB": {"r²SCAN+rVV10": 6.0, "PBEsol": 6.0, "RPBE": 6.0}, "note": "Each is that method's lowest state, while the real atom has 4 unpaired electrons (by ASE's table)."}, "run_times": ["r²SCAN+rVV10 relaxation of a bulk metal in the DFT code (1 atoms): 8 s on 8 vCPUs (AMD EPYC).", "r²SCAN+rVV10 relaxation of a clean slab (64 atoms): 268 s on 16 vCPUs (AMD EPYC).", "search for sites and paths on the learned potential PET-MAD-S v1.6.0 (65 atoms): 151 s on 8 vCPUs (AMD EPYC).", "r²SCAN+rVV10 single points that steer the search in the DFT code, 3 runs (65 atoms): 94 to 132 s each on 16 vCPUs (AMD EPYC).", "search for sites and paths on the learned potential PET-OMat-S v1.0.0, corrected to the DFT points so far, 6 runs (65 atoms): 84 to 382 s each on 8 vCPUs (AMD EPYC).", "r²SCAN+rVV10 points that settle a minimum, and its search for lower states, in the DFT code, 2 runs (65 atoms): 216 to 263 s each on 16 vCPUs (AMD EPYC).", "r²SCAN+rVV10 points that settle a saddle, and its search for lower states, in the DFT code, 4 runs (65 atoms): 327 to 876 s each on 16 vCPUs (AMD EPYC).", "r²SCAN+rVV10 single point of a clean slab, with the search for lower states, in the DFT code (64 atoms): 239 s on 16 vCPUs (AMD EPYC).", "r²SCAN+rVV10 states of a free atom in the DFT code (1 atoms): 31 s on 8 vCPUs (AMD EPYC).", "r²SCAN+rVV10 single points for the adatom's vibrations in the DFT code, 2 runs (65 atoms): 270 to 291 s each on 16 vCPUs (AMD EPYC).", "PBEsol relaxation of a bulk metal in the DFT code (1 atoms): 7 s on 8 vCPUs (AMD EPYC).", "PBEsol relaxation of a clean slab, 2 runs (64 atoms): 11 to 136 s each on 16 vCPUs (AMD EPYC).", "PBEsol single point of a clean slab, with the search for lower states, in the DFT code (64 atoms): 141 s on 16 vCPUs (AMD EPYC).", "PBEsol states of a free atom in the DFT code (1 atoms): 13 s on 8 vCPUs (AMD EPYC).", "PBEsol points that settle a minimum, and its search for lower states, in the DFT code, 2 runs (65 atoms): 166 to 318 s each on 16 vCPUs (AMD EPYC).", "PBEsol points that settle a saddle, and its search for lower states, in the DFT code (65 atoms): 249 s on 16 vCPUs (AMD EPYC).", "RPBE relaxation of a bulk metal in the DFT code (1 atoms): 6 s on 8 vCPUs (AMD EPYC).", "RPBE relaxation of a clean slab, 2 runs (64 atoms): 14 to 157 s each on 16 vCPUs (AMD EPYC).", "RPBE single point of a clean slab, with the search for lower states, in the DFT code (64 atoms): 157 s on 16 vCPUs (AMD EPYC).", "RPBE states of a free atom in the DFT code (1 atoms): 13 s on 8 vCPUs (AMD EPYC).", "RPBE points that settle a minimum, and its search for lower states, in the DFT code, 2 runs (65 atoms): 164 to 197 s each on 16 vCPUs (AMD EPYC).", "RPBE points that settle a saddle, and its search for lower states, in the DFT code (65 atoms): 212 s on 16 vCPUs (AMD EPYC)."]}